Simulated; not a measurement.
{"formula": "Ca3Pt2As4", "space_group": "C2/m", "property": "plasma frequency and Fermi velocity", "method": {"name": "r²SCAN", "program": "The DFT code and BoltzTraP2 26.3.1", "known_error": "In our tests on 28 metals, its plasma frequencies missed the measured ones by 13% in the median and were mostly too high, most of all in the magnets Fe and FeSn, at 1.7 and 2.6 times the measured."}, "notes": ["BoltzTraP2 interpolated the bands from 845 irreducible k-points. The sums over the Fermi surface are at 300 K, without spin–orbit coupling. The plasma frequency is Drude's, unscreened. All electrons are taken to have one mean free path λ, which isn't calculated. Correlations that make electrons heavier are left out."], "structure": {"cell": {"a": 11, "b": 4.389, "c": 8.221, "beta": 100.09}, "sites": [["Ca", "2a", 0, 0, 0], ["Ca", "4i", 0.3362, 0, 0.3353], ["Pt", "4i", 0.3947, 0, 0.7182], ["As", "4i", 0.0606, 0, 0.3848], ["As", "4i", 0.2693, 0, 0.9313]], "relaxed_in": "r²SCAN", "starting_structure": "a calculated one from the Alexandria database"}, "values": {"plasma_frequency_eV": 3.42, "rms_fermi_velocity_1e5_m_per_s": 5.27, "resistivity_times_mean_free_path_1e-16_ohm_m2": 25.4, "lowest_plasma_frequency_eV": 1.79, "highest_plasma_frequency_eV": 4.67, "resistivity_times_mean_free_path_along_best_axis_1e-16_ohm_m2": 15.6, "resistivity_times_mean_free_path_along_worst_axis_1e-16_ohm_m2": 75.9}, "ground_state": {"method": "r²SCAN", "program": "dft", "energy_above_hull_meV_per_atom": 68, "magnetic_order": "none"}, "notes_on_the_results": {"notes": ["The plasma frequency is 4.67 eV along b, 3.16 at 18° from a and 1.79 at 18° from the normal to the ab plane, with a root mean square of 3.42. On their own k-mesh, these sums have 0.35 states per eV and atom at the Fermi level.", "The resistivity times λ is 15.6 × 10⁻¹⁶ Ω m² along b, 24.6 at 12° from a and 75.9 at 12° from the normal to the ab plane, with a harmonic mean of 25.4."]}, "run_times": {"this_property": ["r²SCAN single point with band energies, 5 runs (9 atoms, 240 k-points): from 11 s (bands at 124 k-points) to 23 s (bands at 845 k-points) on 16 vCPUs (AMD EPYC), summing to 89 s.", "BoltzTraP2, band interpolation and Boltzmann transport, 3 runs (9 atoms, 3 bands): from 3 s (124 irreducible k-points) to 5 s (845 irreducible k-points) on 4 vCPUs (Intel Xeon), summing to 11 s.", "Together these used 24 vCPU-minutes."]}}